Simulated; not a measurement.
{"formula": "CaAg5Zn2", "space_group": "Immm", "property": "electric field gradients and quadrupole couplings", "method": {"name": "r²SCAN", "program": "dft", "known_error": "In our tests on 74 crystals, 83 quadrupole couplings of various elements lay typically 10% from the measured ones, and within 25% four times in five, though small ones can be far off."}, "notes": ["The gradients are for atoms at rest. Vzz is the tensor's principal value of largest size. A coupling is the size of eQVzz/h, for the isotope's tabulated quadrupole moment Q (Stone, IAEA, INDC(NDS)-0833, 2021). A site's number counts its element's sites in the structure's order."], "caution": "Some of these results are doubtful; see the notes after them.", "structure": {"cell": {"a": 3.963, "b": 7.702, "c": 10.086}, "sites": [["Ca", "2a", 0, 0, 0], ["Ag", "2d", 0.5, 0, 0.5], ["Ag", "8l", 0, 0.1919, 0.3546], ["Zn", "4j", 0.5, 0, 0.2406]], "relaxed_in": "r²SCAN", "starting_structure": "a calculated one from the Alexandria database"}, "values": {"sites": {"Ca": {"Vzz_1e21_V_per_m2": -2.05, "asymmetry": 0.35, "isotope": "43Ca", "quadrupole_coupling_size_MHz": 2.02, "highest_NQR_line_MHz": 0.427}, "Ag1": {"Vzz_1e21_V_per_m2": -2.12, "asymmetry": 0.77}, "Ag2": {"Vzz_1e21_V_per_m2": -2.98, "asymmetry": 0.64}, "Zn": {"Vzz_1e21_V_per_m2": 2.81, "asymmetry": 0.77, "Vzz_axis": "along a", "isotope": "67Zn", "quadrupole_coupling_size_MHz": 8.3, "highest_NQR_line_MHz": 2.28}}}, "ground_state": {"method": "r²SCAN", "program": "dft", "energy_above_hull_meV_per_atom": 76, "magnetic_order": "none"}, "notes_on_the_results": {"notes": ["At Ca, Ag1 and Ag2, a coarser mesh of k-points may change the gradient by up to a quarter, or by 0.04 × 10²¹ V/m² where it is small."]}, "run_times": {"this_property": ["r²SCAN single point with electric field gradients, 2 runs (8 atoms): 21 s (3,072 k-points) and 22 s (1,728 k-points) on 16 vCPUs."]}}